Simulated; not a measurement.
{"series": "Ru(tmm)(CO)3* + O* → Ru(CH2C(CH)CH2)(CO)3* + OH* (tmm is trimethylenemethane, C4H6) on Ru(10-15)", "what_changes": "the layer that covers the face", "about": "These values are gathered from the members' own records, and the series may have further members that aren't given here. A pair of members is compared in the methods that have both. The methods disagree on it if two put it in opposite orders, each by more than any stated margin, and it's otherwise too close to tell if one is within that margin. Signs are counted likewise. A percentage is null where the mean size is within the margin. Agreement between methods doesn't show that they're right.", "quantities": [{"quantity": "the top above the reactants, in eV", "methods_and_checks": ["Plane-wave PAW DFT. rev-vdW-DF2 made the structures and vibrations, from starts that learned potentials proposed, and r²SCAN+rVV10, optB88-vdW and RPBE are single points on those structures. optB88-vdW is close kin to rev-vdW-DF2, so their agreement shows little. RPBE has no dispersion, so it binds large fragments too weakly, to the slab and to each other. A star marks what is adsorbed. Energies are electronic, with no zero-point energy unless they say so. PET-MAD ran with D3 dispersion. A covered cell keeps its whole layer, and no barrier to getting through that is counted. Against 15 barriers of small molecules on Ru, Rh, Ir and NiAl, derived from measurements (three are those of functionals that match molecular beams, one of them RPBE), the mean absolute error was 0.41 eV (46% of the mean size) in rev-vdW-DF2, 0.50 (55%) in r²SCAN+rVV10, 0.35 (39%) in optB88-vdW and 0.16 (18%) in RPBE. On average rev-vdW-DF2 put the 7 from the gas 0.56 eV (77%) too low, the 5 splittings on the surface 0.29 eV (31%) too low and the 3 recombinations 0.28 eV (22%) too high. In rev-vdW-DF2, 29 differences between them of over 0.2 eV (0.87 on average) were 58% off, and 86% had the right sign. So rev-vdW-DF2 missed our pass mark (0.2 eV and 25%, with differences under 50% off and 85% right in sign). RPBE met it. Trends between faces are barely tested. No measured case had a halogen, a precursor or a large ligand, or was on Mo or a silicide. That check is of clean faces. Among spectators only two values were checked, water's binding among O on Ru and CO's barrier to burning among O on Rh (with 0.44 of a layer, against the measured 0.5), and the mean absolute error was 0.18 eV (20% of the mean size) in rev-vdW-DF2, 0.33 (37%) in r²SCAN+rVV10, 0.18 (21%) in optB88-vdW and 0.27 (30%) in RPBE. These are too few for a pass."], "members": [{"member": "none", "note": "On the lowest proposed path DFT couldn't converge this step's saddle, so the barrier is only an estimate, which may be too high or too low.", "r²SCAN+rVV10": 1.68, "optB88-vdW": 1.8, "RPBE": 1.97}, {"member": "O*, 15 in the cell, or 8.9 a nm²", "note": "Its own record lists doubts. ", "rev-vdW-DF2": 1.73, "r²SCAN+rVV10": 1.87, "optB88-vdW": 1.71, "RPBE": 1.6}]}]}